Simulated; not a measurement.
{"formula": "NaSi3BO8", "space_group": "P-1", "property": "band gap under pressure", "method": {"name": "r²SCAN, from cells of slightly less and more volume with the shape and atoms relaxed, at 0 K", "program": "dft", "known_error": "In our tests of r²SCAN on nine mostly stiff crystals without moments, the gap's dE/d ln V was on average 1.0 eV from the measured one and its dE/dP 7 meV per GPa, though a soft crystal's error per GPa can be many times that."}, "notes": ["The remaining notes are on the crystal's structure and ground state.", "The gap in r²SCAN is typically 20 to 30% too narrow, by our tests."], "values": {"gap_slope_with_pressure_meV_per_GPa": 89.4, "gap_slope_with_log_volume_eV": -6.3, "least_direct_gap_slope_with_log_volume_eV": -6.6, "hydrostatic_bulk_modulus_GPa": 70.4}, "measured": ["Measured: bulk modulus 69.8 GPa (triclinic feldspar, B ordered in T1o, single crystal, 300 K, high-pressure single-crystal X-ray diffraction).", "Measured: bulk modulus 69 GPa (reedmergnerite, single crystal, high-pressure X-ray diffraction).", "Measured: bulk modulus 68.7 GPa (triclinic feldspar, B ordered in T1o, high-pressure powder X-ray diffraction)."], "structure": {"cell": {"a": 6.818, "b": 7.194, "c": 7.441, "alpha": 115.37, "beta": 100.68, "gamma": 107.03}, "sites": [["Na", "2i", 0.1322, 0.2629, 0.2483], ["Si", "2i", 0.2096, 0.8161, 0.1964], ["Si", "2i", 0.3192, 0.8028, 0.6009], ["Si", "2i", 0.3541, 0.5471, 0.8192], ["B", "2i", 0.2216, 0.173, 0.8523], ["O", "2i", 0.0035, 0.143, 0.8722], ["O", "2i", 0.2035, 0.7085, 0.3491], ["O", "2i", 0.2119, 0.9427, 0.7492], ["O", "2i", 0.2349, 0.6506, 0.982], ["O", "2i", 0.2721, 0.2801, 0.7303], ["O", "2i", 0.2748, 0.571, 0.6101], ["O", "2i", 0.3827, 0.3103, 0.0735], ["O", "2i", 0.4181, 0.0619, 0.3256]], "relaxed_in": "r²SCAN", "starting_structure": "a measured one from the Crystallography Open Database"}, "ground_state": {"method": "r²SCAN", "program": "dft", "energy_above_hull_meV_per_atom": 0, "band_gap_eV": 6.0, "magnetic_order": "none"}, "notes_on_the_results": {"notes": ["With 2% less and more volume (steps of 0.02 in ln V), and the shape and atoms relaxed, the pressure changes by +1.48 and −1.33 GPa, which is a bulk modulus of 70.4 GPa. Each 1% of volume changes a by 0.20%, b by 0.36% and c by 0.28%, and the angles too.", "The r²SCAN gap changes by +127 meV when squeezed and by −125 meV when stretched, so dE/d ln V is −6.30 eV and dE/dP is 89.4 meV per GPa.", "The least direct gap changes by +134 meV when squeezed and by −130 meV when stretched, so its dE/d ln V is −6.60 eV and its dE/dP is 93.7 meV per GPa."]}, "run_times": {"this_property": ["r²SCAN relaxation in a fixed cell, 9 runs (26 atoms, 150 k-points): from 22 s (4 steps) to 56 s (6 steps) on 16 vCPUs, summing to 4.9 min.", "r²SCAN single point with band energies, 3 runs (26 atoms, 36 k-points, bands at 36 k-points): 8 to 12 s each on 16 vCPUs (AMD EPYC), summing to 31 s.", "Together these used 87 vCPU-minutes."]}}